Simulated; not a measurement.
{"formula": "Tl2SrPbO6", "space_group": "R3", "property": "band gap", "method": {"name": "HSE06, without phonons or spin–orbit coupling, but for the values that name the coupling", "program": "dft", "known_error": "In our tests on 27 semiconductors to which it gave under 1 eV, HSE06 missed the measured gap by 0.2 eV on average."}, "notes": ["HSE06's band edges were sought on its k-mesh, at points where the ground state's bands lie at or near their edges, and where its own levels pointed to a narrower gap. So a place that symmetry doesn't fix is usually taken from those bands, and is only rough.", "The change that spin–orbit coupling makes to the gap is from HSE06 made self-consistent with it.", "Coordinates of k are in the reciprocal axes of the conventional cell."], "structure": {"cell": {"a": 5.851, "c": 15.316}, "sites": [["Tl", "3a", 0, 0, 0], ["Tl", "3a", 0, 0, 0.4953], ["Sr", "3a", 0, 0, 0.223], ["Pb", "3a", 0, 0, 0.7084], ["O", "9b", 0.0243, 0.3494, 0.7694], ["O", "9b", 0.0344, 0.742, 0.6097]], "relaxed_in": "r²SCAN", "starting_structure": "a calculated one from the Alexandria database"}, "values": {"band_gap_eV": 0.99, "gap_type": "indirect, but nearly direct", "valence_top_at": "near k = (0, 0, 0.3)", "conduction_bottom_at": "Γ", "least_direct_gap_eV": 1.0, "least_direct_gap_at": "Γ", "band_gap_with_spin_orbit_eV": 0.97, "least_direct_gap_with_spin_orbit_eV": 0.98}, "ground_state": {"method": "r²SCAN", "program": "dft", "energy_above_hull_meV_per_atom": 41, "band_gap_eV": 0.37, "band_gap_with_spin_orbit_eV": 0.34, "magnetic_order": "none"}, "notes_on_the_results": {"notes": ["At their nearest, the two edges' k-points lie 0.12 Å⁻¹ apart.", "The coupling changes the ground state's gap by at most a third, and on average narrows its direct gaps by under a third of the least one, so the bands are taken not to be inverted by it."]}, "run_times": {"this_property": ["HSE06 single point with band energies (10 atoms, 100 k-points, bands at 5 k-points): 18 s on 16 vCPUs (AMD EPYC).", "HSE06+SOC single point with band energies (10 atoms, 100 k-points, bands at 2 k-points): 2.2 min on 16 vCPUs (AMD EPYC).", "Together these used 39 vCPU-minutes."]}}